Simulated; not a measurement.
{"formula": "MnF2", "space_group": "P4_2/mnm", "property": "the optical frequencies, with the atoms that move in each", "method": {"name": "lattice dynamics at Γ, starting from the crystal as relaxed in rev-vdW-DF2", "program": "VASP 6.6.1", "run_in": "rev-vdW-DF2", "as_run": ["VASP calculated the vibrations at Γ from displacements in rev-vdW-DF2, for the relaxed crystal, in its magnetic order."], "in_general": "The harmonic frequencies at the zone centre of the primitive cell are calculated in the ground state's own method and magnetic order, for a metal or an insulator. They leave out the longitudinal shift, anharmonicity and the rest of the zone, so they can't show that a crystal is stable. Against 15 or more crystals' measurements, r²SCAN's and HSE06's highest frequency was typically 2 or 3% off, more if soft. Our DFT code gives the force constants, or VASP the forces on displaced atoms, from which our own scripts take them. The scripts impose the crystal's symmetry and the acoustic sum rule, and find the modes."}, "notes": ["VASP calculated the vibrations at Γ from displacements in rev-vdW-DF2, for the relaxed crystal, in its magnetic order."], "values": {"lowest_optical_vibration_at_Γ_in_cm⁻¹": 51, "highest_vibration_at_Γ_without_the_longitudinal_shift_in_cm⁻¹": 450}, "structure": {"cell": {"a": 4.888, "c": 3.307}, "sites": [["Mn", "2a", 0, 0, 0], ["F", "4f", 0.3033, 0.3033, 0]], "relaxed_in": "rev-vdW-DF2", "starting_structure": "a measured one from the Crystallography Open Database"}, "notes_on_the_results": {"notes": ["Optical vibrations at Γ in cm⁻¹, each with the element that has the largest share of its kinetic energy: 51 (100% F), 111 (79% Mn), 147 (×2, 74% F), 213 (100% F), 214 (×2, 100% F), 247 (×2, 98% Mn), 253 (59% F), 298 (79% F), 305 (100% F), 343 (×2, 83% F), 450 (100% F). In a polar crystal these are the transverse frequencies.", "Each element's frequency in cm⁻¹, if one of its atoms moved in every primitive cell, all in step, with the other atoms held, as a root mean square over sites and directions: Mn 194 and F 254. That leaves out the forces between an atom and its own copies, the nearest 3.3 Å away, so an atom that moved alone could be far faster. The root mean square of all the frequencies at Γ, with the three acoustic ones as zero, is 236 cm⁻¹."]}, "run_times": {"this_calculation": ["VASP, rev-vdW-DF2 forces in one displaced cell for Γ phonons, 5 runs (6 atoms, 180 k-points, spin-polarised): 72 s to 2.6 min each on 16 vCPUs, summing to 8.6 min."]}}